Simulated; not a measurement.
{"formula": "LuVO3", "space_group": "Pnma", "property": "band gap", "method": {"name": "HSE06, without phonons or spin–orbit coupling", "program": "dft", "known_error": "In our tests on seven magnetic oxides of Ti or V, HSE06's gap was 0.9 to 2.2 eV wider than the measured one."}, "notes": ["HSE06's band edges were sought on its k-mesh, at points where the ground state's bands lie at or near their edges, and where its own levels pointed to a narrower gap. So a place that symmetry doesn't fix is usually taken from those bands, and is only rough.", "HSE06 can hold up moments and open a false gap in a compound that is really a metal, as many with one d electron or a mixed valence are.", "Coordinates of k are in the reciprocal axes of the conventional cell.", "The remaining notes are on the crystal's structure and ground state.", "r²SCAN+U can choose the wrong magnetic order, or give one to a crystal that really has none."], "structure": {"cell": {"a": 5.634, "b": 7.479, "c": 5.195}, "sites": [["Lu", "4c", 0.0737, 0.25, 0.4784], ["V", "4a", 0, 0, 0], ["O", "4c", 0.4494, 0.25, 0.6252], ["O", "8d", 0.1863, 0.5617, 0.6912]], "relaxed_in": "r²SCAN+U (U = 1 eV on V)", "starting_structure": "a calculated one from the Materials Project"}, "values": {"band_gap_eV": 2.47, "gap_type": "direct", "valence_top_at": "near k = (0.23, 0, 0)", "conduction_bottom_at": "near k = (0.23, 0, 0)", "least_direct_gap_eV": 2.47, "sizes_of_the_largest_moments_within_atomic_spheres_μB": {"V": 1.52}}, "measured": ["Measured: ordered moment 1.18 μB (distorted perovskite, for V, 4.2 K, neutron diffraction).", "Measured: ordered moment 1.2 μB (single crystal, for V, single-crystal neutron diffraction and spherical neutron polarimetry)."], "ground_state": {"method": "r²SCAN+U", "program": "dft", "energy_above_hull_meV_per_atom": 0, "band_gap_eV": 1.03, "magnetic_order": "ferromagnetic"}, "notes_on_the_results": {"notes": ["Both edges belong to the majority spin.", "The valence bands are as high at Γ, to within 0.01 eV."]}, "run_times": {"this_property": ["HSE06 single point with band energies (20 atoms, 32 k-points, bands at 5 k-points, spin-polarised): 3.6 min on 16 vCPUs (AMD EPYC)."]}}